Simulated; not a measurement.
{"formula": "Sr2La2MgMnO8", "space_group": "Pmm2", "property": "magnetic ground state among collinear orders", "method": {"name": "r²SCAN+U (U = 1.7 eV on Mn)", "program": "dft", "known_error": "On oxides and halides with a U in our tests, it told rightly whether a magnet has a net moment or is an antiferromagnet in 158 of 184, missed measured ordered moments by 0.3 μB on average, and gave an order to 10 of 11 that really have none. Its competing phases and elements may have used any of our builds. Put on one zero, their energies agreed within 0.13 meV per atom in nine of ten, but about one magnetic run in fifty ended in another state."}, "notes": ["The moments are spins alone, and a site's is that within a sphere whose radius is about 0.4 of its atom's shortest bond.", "A label such as Mn1 counts that element's sites, in the structure's order.", "In our tests on oxides, the gap in r²SCAN with a U missed measured ones by 0.5 eV on average, and was about as often too wide as too narrow."], "caution": "Some of these results are doubtful; see the notes after them.", "structure": {"cell": {"a": 5.441, "b": 5.442, "c": 12.533}, "sites": [["Sr", "1a", 0, 0, 0], ["Sr", "1a", 0, 0, 0.2821], ["Sr", "1b", 0, 0.5, 0.4975], ["Sr", "1c", 0.5, 0, 0.7846], ["La", "1b", 0, 0.5, 0.7786], ["La", "1c", 0.5, 0, 0.5031], ["La", "1d", 0.5, 0.5, -0.0001], ["La", "1d", 0.5, 0.5, 0.2816], ["Mg", "1c", 0.5, 0, 0.1391], ["Mg", "1d", 0.5, 0.5, 0.6413], ["Mn", "1a", 0, 0, 0.6413], ["Mn", "1b", 0, 0.5, 0.1435], ["O", "1a", 0, 0, 0.4837], ["O", "1a", 0, 0, 0.7979], ["O", "1b", 0, 0.5, 0.2978], ["O", "1b", 0, 0.5, 0.9757], ["O", "1c", 0.5, 0, 0.3179], ["O", "1c", 0.5, 0, 0.9748], ["O", "1d", 0.5, 0.5, 0.4672], ["O", "1d", 0.5, 0.5, 0.8144], ["O", "4i", 0.2408, 0.2446, 0.6413], ["O", "4i", 0.2459, 0.263, 0.1424]], "relaxed_in": "r²SCAN+U (U = 1.7 eV on Mn)", "starting_structure": "a calculated one from the Materials Project"}, "values": {"magnetic_order": "antiferromagnetic", "kind_of_order_is_decided_in_this_method": true, "net_moment_μB_per_formula_unit": 0.0, "site_moments_μB": {"Mn1": [2.54, -2.54], "Mn2": [2.53, -2.53], "O3": [0.03, -0.03]}, "list_of_orders": [{"order": "the ground state's order (spins opposed in all of the Mn1–Mn1 pairs at 5.44 Å, half of the Mn1–Mn2 pairs at 6.81 Å and half at 6.86 Å)", "energy_meV_per_magnetic_atom": -3.0}, {"order": "spins opposed in half of the Mn1–Mn1 pairs at 5.44 Å, none of the Mn1–Mn2 pairs at 6.81 Å and none at 6.86 Å", "energy_meV_per_magnetic_atom": -1.6}, {"order": "spins opposed in half of the Mn1–Mn1 pairs at 5.44 Å, half of the Mn1–Mn2 pairs at 6.81 Å and half at 6.86 Å", "energy_meV_per_magnetic_atom": -1.6}, {"order": "parallel spins", "energy_meV_per_magnetic_atom": 0}]}, "ground_state": {"method": "r²SCAN+U", "program": "dft", "energy_above_hull_meV_per_atom": 0}, "notes_on_the_results": {"notes": ["By their coarse meshes of k-points, the list's energies can be several meV off.", "Spins are opposed in all of the Mn1–Mn1 pairs at 5.44 Å and in all of the Mn2–Mn2 pairs at 5.44 Å. The spins form (110) layers 1.9 Å apart, two up and two down.", "This is the lowest state found from 12 collinear starts. The list's distances and energies, per Mn, are from rougher runs with fewer k-points, on the structure relaxed from parallel spins. With the full k-points, and relaxed only where that promised a gain, this state lies 3.0 meV per Mn below parallel spins. Relaxing this order promised next to no gain, so its structure is the one to which the parallel start relaxed. The list leaves out further states, from −1.3 up."]}}